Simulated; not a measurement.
{"formula": "AgHgF3", "space_group": "R3c", "property": "relaxed structure and formation energy", "method": {"name": "r²SCAN", "program": "our DFT code", "known_error": "On oxides and halides in our tests, it missed measured formation enthalpies by 0.07 eV per atom and volumes by 1% on average. Its competing phases and elements may have used any of our builds. Put on one zero, their energies agreed within 0.13 meV per atom in nine of ten, but about one magnetic run in fifty ended in another state."}, "notes": ["The values with spin–orbit coupling rest on a further run, with no atom moved. All the others leave it out. In our tests on six compounds, our DFT code and VASP differed by 0.01 eV per atom on average in the coupling's effect on the formation energy.", "The hull is built from a list of measured and predicted phases of these elements, in the same method. Most of those were relaxed by a learned potential and then loosely by DFT, which in a few left the potential's cell as it was.", "In our tests the cohesive energies of 22 transition metals missed by 0.4 eV per atom on average, and a compound carries its elements' errors in proportion.", "The formation energy is relative to fcc Ag, solid Hg and F₂ molecules.", "Its two gaps alone don't show whether spin–orbit coupling has inverted the bands.", "r²SCAN puts Cu's and Ag's filled d levels too high, so such a compound's gap is typically 1 to 2 eV too narrow, and can close.", "With spin–orbit coupling a gap in r²SCAN is usually too narrow, unless the bands are inverted, so it needn't be nearer the real one than the gap without."], "caution": "Some of these results are doubtful; see the notes after them.", "structure": {"cell": {"a": 6.272, "c": 12.811}, "sites": [["Ag", "6a", 0, 0, 0], ["Hg", "6a", 0, 0, 0.2695], ["F", "18b", 0.0557, 0.3738, 0.3126]], "relaxed_in": "r²SCAN", "before_relaxation": {"source": "a calculated one, made by putting other elements into a structure from the Materials Project or the Crystallography Open Database and relaxing it with the learned potential PET-OMat", "space_group": "R3c", "cell": {"a": 6.117, "c": 15.959}, "sites": [["Ag", "6a", 0, 0, 0], ["Hg", "6a", 0, 0, 0.2165], ["F", "18b", 0.0504, 0.3549, 0.2865]]}}, "values": {"formation_energy_eV_per_atom": -1.396, "energy_above_hull_meV_per_atom": 36, "cohesive_energy_eV_per_atom": 2.59, "band_gap_eV": 0.33, "gap_is_direct": true, "least_direct_gap_eV": 0.33, "density_g_per_cm3": 8.34, "volume_Å3_per_atom": 14.55, "magnetic_order": "none", "formation_energy_with_spin_orbit_eV_per_atom": -1.384, "band_gap_with_spin_orbit_eV": 0.17, "least_direct_gap_with_spin_orbit_eV": 0.17, "dimensions_of_bonding": 3, "is_polar": true, "nearest_neighbours_Å": {"Hg–F": 2.26, "Ag–F": 2.34}, "neighbours": {"Ag": "6 F (3 at 2.34 and 3 at 2.59 Å) and 1 Hg at 2.95 Å", "Hg": "6 F (3 at 2.26 and 3 at 2.39 Å) and 1 Ag at 2.95 Å", "F": "2 Hg at 2.26 and 2.39 Å and 2 Ag at 2.34 and 2.59 Å"}, "lowest_mixture_of_other_formulas": [{"formula": "HgF2", "space_group": "Fm-3m", "share_of_atoms": 0.6, "formation_energy_eV_per_atom": -1.614, "structure_is_from": "the Materials Project"}, {"formula": "AgF", "space_group": "P6_3/mmc", "share_of_atoms": 0.4, "formation_energy_eV_per_atom": -1.159, "structure_is_from": "our own calculations"}], "energy_above_that_mixture_meV_per_atom": 36}, "notes_on_the_results": {"notes": ["DFT reaches this structure both by itself and after a learned potential has taken the relaxation's first steps. No distortion of lower symmetry was looked for, except any that an order of spins or orbitals brings, so the crystal may be unstable against one.", "With a gap as narrow as this crystal's, r²SCAN can put the wrong valley lowest, as it does in Ge.", "The crystal's relaxation moved far from the starting structure.", "Through its 6 F, Ag shares a face with 1 Hg, edges with 3 Hg, and corners with 6 Ag (Ag–F–Ag 117°) and 3 Hg. Through its 6 F, Hg shares a face with 1 Ag, edges with 3 Ag, and corners with 3 Ag and 6 Hg (Hg–F–Hg 129°).", "The AgF in the mixture lies 20 meV per atom below a measured form, which is in space group Fm-3m (COD 9008598).", "Another structure of this formula, one built by analogy in space group R-3, lies 8 meV per atom above the crystal.", "No lower state came from starting with parallel or opposed spins.", "The band gap is direct, at Γ."]}, "run_times": {"relaxation_and_ground_state": ["The learned potential PET-MAD, first guess at the structure, which DFT may not use (10 atoms): 15 s on 4 vCPUs (Intel Xeon).", "Our DFT code, r²SCAN single point, 9 runs (10 atoms): from 6 s (4×4×4 k-mesh, spin-polarised) to 29 s (400 k-points) on 4 vCPUs, summing to 2.2 min.", "Our DFT code, r²SCAN relaxation, 3 runs (10 atoms): from 13 s (4×4×4 k-mesh, 2 steps) to 27 s (175 k-points, 6 steps) on 4 vCPUs (Intel Xeon), summing to 55 s.", "Our DFT code, r²SCAN single point with band energies, 2 runs (10 atoms, 175 k-points): 13 s (bands at 3 k-points) and 23 s (bands at 116 k-points) on 4 vCPUs (Intel Xeon 6975P-C).", "Our DFT code, r²SCAN+SOC single point with band energies, 2 runs (10 atoms, 80 k-points): 16 s (with a search for the band edges over many further k-points) and 19 s (bands at 9 k-points) on 4 vCPUs (Intel Xeon 6975P-C).", "Together these used 18 vCPU-minutes."]}}